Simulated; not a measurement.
{"formula": "Ho3InS6", "space_group": "Pnnm", "property": "Bader charges", "method": {"name": "r²SCAN, with Bader's analysis of the density", "program": "our DFT code", "known_error": "In our tests on ten compounds of lanthanides with 4f in the core, our DFT code's charge on the lanthanide was 0.03 to 0.08 e higher than VASP's, and no other element's differed by more."}, "notes": ["Sites are numbered by element in the order of the structure's list, and are given only where an element's atoms differ by 0.05 e or more.", "A Bader charge is not an oxidation state: in a salt it's usually smaller, and in an alloy it also counts how the atoms share the space.", "Our own script averages the atoms' charges, and gives any maximum of the density on a bond between two like atoms of a non-metal or metalloid to those atoms.", "The remaining notes are on the crystal's structure and ground state.", "Ho is calculated as trivalent, with its 4f electrons held in the core, so their moment and levels are left out. Its PAW file is pslibrary's, regenerated with an added f projector that was set by agreement with VASP.", "The gap in r²SCAN is typically 20 to 30% too narrow, by our tests."], "structure": {"cell": {"a": 13.423, "b": 16.407, "c": 3.82}, "sites": [["Ho", "4g", 0.2491, 0.1073, 0], ["Ho", "4g", 0.3103, 0.854, 0], ["Ho", "4g", 0.4612, 0.2754, 0], ["In", "2a", 0, 0, 0], ["In", "2c", 0, 0.5, 0], ["S", "4g", 0.1116, 0.8817, 0], ["S", "4g", 0.1127, 0.254, 0], ["S", "4g", 0.1821, 0.7129, 0], ["S", "4g", 0.1928, 0.4792, 0], ["S", "4g", 0.4034, 0.5871, 0], ["S", "4g", 0.4802, 0.1052, 0]], "relaxed_in": "r²SCAN", "starting_structure": "a calculated one from the Materials Project"}, "values": {"mean_charges_e": {"Ho": 1.97, "In": 1.44, "S": -1.23}, "charges_of_unlike_sites_e": {"S1": -1.14, "S2": -1.3, "S3": -1.28, "S4": -1.27, "S5": -1.2, "S6": -1.16}, "mean_basin_volumes_Å3": {"Ho": 15.1, "In": 14.6, "S": 25.1}}, "ground_state": {"method": "r²SCAN", "program": "our DFT code", "energy_above_hull_meV_per_atom": 14, "magnetic_order_without_4f_moments": "none"}, "notes_on_the_results": {"notes": ["The remaining notes are on the crystal's structure and ground state.", "The crystal's relaxation began in space group P2_12_12 with 40 atoms in the primitive cell, and ended within 0.03 Å of the higher symmetry of space group Pnnm."]}, "run_times": {"this_property": ["Our DFT code, r²SCAN single point with Bader charges (40 atoms, 60 k-points): 37 s on 16 vCPUs (AMD EPYC)."]}}